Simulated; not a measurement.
{"property": "formation energy and charge levels of a defect in a 2D semiconductor or insulator", "host": "monolayer PtSe₂ (1T)", "formula": "PtSe2", "defect": "Fe on a site of Pt beside a vacancy on a site of Se", "symbol": "Fe_Pt–v_Se", "series": ["Atoms on a site of Pt, beside a vacancy on a site of Se, in monolayer PtSe₂, with what is put in changing", "Monolayers with Fe on the site of a cation beside a vacancy on the site of an anion, with the host changing"], "method": "Plane-wave PAW DFT in our DFT code, on a free-standing monolayer that repeats only in its plane, with no symmetry and no vibrations. r²SCAN+rVV10 made 73 rough relaxations in a cell of 36 sites at one k-point, from different sites, remade bonds, random moves and net spins, and from the lowest neutral shapes among 120 relaxations in a learned potential. The search had no starts from the learned potential PET-MAD. In 3,051 other cases its starts gave a neutral form over 0.1 eV (4% of a typical gap) below the other first starts' in 1.0%, and such a form of another defect in 2.4%. That test covered only neutral states. r²SCAN+rVV10 relaxed the lowest few at each charge in the main cell of 75 sites at Γ, and HSE06, which has no dispersion here, relaxed the lowest few of those, and each charge's shape at the next. r²SCAN+rVV10 also tried HSE06's lowest. rev-vdW-DF2 relaxed only r²SCAN+rVV10's lowest, or failing that HSE06's. Each of these three functionals has its own lattice, which is held. Forces were brought under 0.025 eV/Å. The charges from −2 to +2 were tried. The screened hybrid is a single point on HSE06's structure. It is r²SCAN with a share of exact exchange that follows the sheet's calculated screening, from 6% at short range to 100% at long range. Spin–orbit coupling is only in the values that name it, which are single points with any moment along the normal. Each listed charge's lowest state in the main cell was tested by our DFT code's search for lower electronic states. A charged cell is corrected to a lone defect by our own form of the dielectric-slab correction (after Komsa and others, Phys. Rev. X 4, 031044), with r²SCAN+rVV10's static polarisabilities and the far atoms' potentials.", "lab_check_and_known_error": "This kind missed its lab check for levels, sites and ionisation energies, and passed it for the type of doping. The levels were measured by tunnelling in Mo and W dichalcogenides on substrates, while these sheets are free, and are themselves uncertain by 0.1 to 0.35 eV. With spin–orbit shifts added, HSE06's one-electron levels missed 21 measured depths by 0.30 eV on average (14% of the gap, against a mark of 10%), mostly by being shallower, and ordered 87% of clearly different pairs rightly. Its charge transition levels missed 12 by 0.29 eV (15%), the screened hybrid's by 0.27 (14%), and both ordered only 55% rightly. HSE06 had the measured type of doping in 24 of 26 cases, and the site, shape or spin in 10 of 14, some of them measured on thicker crystals, and two hosts' ionisation energies missed by 3% on average. Before doubtful measurements were set aside those were 25 of 29, 10 of 15 and, for three hosts, 6%. No formation energy was checked against a measurement. In r²SCAN+rVV10, and mostly in Mo and W dichalcogenides, a cell about twice as large moved formation energies and levels by 0.02 eV on average (under 1% of the mean energy or gap), though a shallow carrier's can move by 0.2. In that functional VASP repeated 49 formation energies to 0.02 eV on average (0.7% of their mean size), and 99 levels to under 0.01 eV (0.3% of the gap). In 59 cases from across this kind, a search with three times the starts found an HSE06 state that was over 0.1 eV lower (4% of a typical gap) at 10 of 195 charges, by up to 0.85 eV, though at none in a Mo or W dichalcogenide.", "definitions": "A defect counts as named while its guests stay near their sites and no other atom leaves its own by most of a bond. Other defects of the same atoms, such as swaps, weren't searched in full. Charge transition levels are thermodynamic, between the lowest shapes and spins found at each charge, and include the weakly screened energy of charging a sheet in vacuum. Of the band gaps, only the screened hybrid's and G₀W₀'s have that energy too, so a level just beyond another method's edge (a negative depth) can be inside a free sheet's gap. The screened hybrid's depths can be a few tenths of an eV too large, as its gap is mostly wider than G₀W₀'s and lacks spin–orbit coupling. A substrate or a dielectric would narrow the gap, and make donors and acceptors shallower. A carrier spreads over the cell if its mean weight on the outer half of the atoms is over 60% of that on all. A charge that is only such a carrier isn't counted, and a method that doesn't hold a charge has no value for its levels. A defect that is positive at mid-gap acts as a donor, and one that is negative as an acceptor, while a neutral one may still be a deep trap. There two charges are given where a level lies within 0.1 eV, and a neutral defect's spread carrier counts as given up. The screening length is 2π times the in-plane polarisability. One-electron levels are Kohn–Sham eigenvalues above that method's valence band, aligned by the far atoms with no charge correction. They're among the ten bands on either side of the last filled one, less those that spread over the cell. Without spin or spin–orbit coupling each holds two electrons. HSE06's solid reservoirs have r²SCAN+rVV10's cells, which are scaled to its own minimum unless they hold layers, chains or molecules. In a limit that is rich in one of the host's elements, the monolayer sets the other's, and no further compound is considered. A method in which the monolayer is unstable against its elements has no such limits. Heights count from the bent sheet, and nearest atoms are in Å from the defect's middle, with z along the normal. Moments are Hirshfeld's. A small v is a vacancy.", "notes": ["HSE06 suits metals poorly, so its formation energies that rest on metallic Pt are less sure, though the levels don't rest on that. In HSE06, r²SCAN+rVV10 and rev-vdW-DF2 that metal has a cohesion of about 4.9, 6.1 and 5.9 eV an atom.", "The functionals differ over magnetic metals, and HSE06 suits them least, so formation energies from metallic Fe are less sure, though the levels don't rest on that. In HSE06, r²SCAN+rVV10 and rev-vdW-DF2 that metal has 2.9, 2.6 and 2.1 μB, and a cohesion of 3.3, 4.9 and 5.0 eV an atom.", "Fe_Pt–v_Se(+2) fits the model of its charge poorly, so its correction is less sure.", "Fe_Pt–v_Se(+1) is counted, in r²SCAN+rVV10 and the runs that start from it, with a net spin of 3 μB.", "Fe_Pt–v_Se(0) is counted, in r²SCAN+rVV10 and the runs that start from it, with a net spin of 2 μB.", "Fe_Pt–v_Se(0) has another spin within 0.05 eV in HSE06, so its spin is undecided.", "Fe_Pt–v_Se(-1) has another spin within 0.05 eV in HSE06, so its spin is undecided.", "Fe_Pt–v_Se(-1) has opposed moments in HSE06, which favours them, so it may be a broken-symmetry stand-in for the true spin state. Its largest moment is 3.9 μB there, and 3.7 in r²SCAN+rVV10.", "Fe_Pt–v_Se(-2) has opposed moments in HSE06, which favours them, so it may be a broken-symmetry stand-in for the true spin state. Its largest moment is 3.6 μB there, and 2.8 in r²SCAN+rVV10."], "host_values": {"lattice_constants_Å": {"HSE06": [3.692], "r²SCAN+rVV10": [3.684], "rev-vdW-DF2": [3.719]}, "bonds_in_HSE06_Å": {"Pt–Se": [2.5]}, "band_gap_eV": {"HSE06": 1.98, "screened hybrid": 2.47, "r²SCAN+rVV10": 1.57, "rev-vdW-DF2": 1.3, "r²SCAN+rVV10 with spin–orbit coupling": 1.4, "G₀W₀ from r²SCAN, on HSE06's structure": 2.35}, "valence_band_from_the_vacuum_eV": {"HSE06": -6.13, "screened hybrid": -6.44, "r²SCAN+rVV10": -5.95, "rev-vdW-DF2": -5.86, "r²SCAN+rVV10 with spin–orbit coupling": -5.75}, "static_screening_length_in_r²SCAN+rVV10_Å": 45.9, "formation_energy_eV_per_formula_unit": {"HSE06": -1.55, "r²SCAN+rVV10": -1.06, "rev-vdW-DF2": -0.88}}, "formation_energy_when_neutral_eV": {"caution": "Some of these results are doubtful; see the notes after them.", "from bcc Fe, fcc Pt and solid Se (P3_121)": {"HSE06": 2.32, "r²SCAN+rVV10": 2.55, "rev-vdW-DF2": 2.41}, "on the two limits": "They are lower bounds, since a guest's own compounds with the host's elements may form first, which can raise them by several eV.", "Pt-rich, with Fe from bcc Fe": {"HSE06": 1.55, "r²SCAN+rVV10": 2.02, "rev-vdW-DF2": 1.97}, "Se-rich, with Fe from bcc Fe": {"HSE06": 0.77, "r²SCAN+rVV10": 1.49, "rev-vdW-DF2": 1.53}, "notes_on_the_results": {"caution": ["At the charge 0, r²SCAN+rVV10 has another shape or spin than HSE06, and rev-vdW-DF2 starts from that."]}}, "energy_to_part_it_into_its_two_neutral_defects_eV": {"HSE06": 0.75, "r²SCAN+rVV10": 0.3, "rev-vdW-DF2": 0.24}, "charge_with_the_Fermi_level_at_mid_gap": {"HSE06": "0", "screened hybrid": "0", "r²SCAN+rVV10": "0", "rev-vdW-DF2": "0"}, "charges_stable_within_the_gap": {"HSE06": [1, 0, -1], "screened hybrid": [1, 0, -1]}, "charge_transition_levels": [{"transition": "(+2/+1)", "caution": "Some of these results are doubtful; see the notes after them.", "from_the_vacuum_eV": {"HSE06": -6.65, "screened hybrid": -6.49, "r²SCAN+rVV10": -6.59, "rev-vdW-DF2": -6.53, "r²SCAN+rVV10 with spin–orbit coupling": -6.56}, "above_the_valence_band_eV": {"HSE06": -0.52, "screened hybrid": -0.05, "r²SCAN+rVV10": -0.64, "rev-vdW-DF2": -0.67, "r²SCAN+rVV10 with spin–orbit coupling": -0.81}, "below_the_conduction_band_eV": {"HSE06": 2.5, "screened hybrid": 2.52, "r²SCAN+rVV10": 2.22, "rev-vdW-DF2": 1.97, "r²SCAN+rVV10 with spin–orbit coupling": 2.21}, "notes_on_the_results": {"caution": ["At the charge +1, r²SCAN+rVV10 has another shape or spin than HSE06, and rev-vdW-DF2 starts from that."]}}, {"transition": "(+1/0)", "from_the_vacuum_eV": {"HSE06": -5.8, "screened hybrid": -5.84, "r²SCAN+rVV10": -5.57, "rev-vdW-DF2": -5.67, "r²SCAN+rVV10 with spin–orbit coupling": -5.57}, "above_the_valence_band_eV": {"HSE06": 0.33, "screened hybrid": 0.6, "r²SCAN+rVV10": 0.38, "rev-vdW-DF2": 0.19, "r²SCAN+rVV10 with spin–orbit coupling": 0.18}, "below_the_conduction_band_eV": {"HSE06": 1.65, "screened hybrid": 1.87, "r²SCAN+rVV10": 1.2, "rev-vdW-DF2": 1.11, "r²SCAN+rVV10 with spin–orbit coupling": 1.21}, "notes_on_the_results": {"caution": ["At the charge +1, r²SCAN+rVV10 has another shape or spin than HSE06, and rev-vdW-DF2 starts from that. At the charge 0, r²SCAN+rVV10 has another shape or spin than HSE06, and rev-vdW-DF2 starts from that."]}}, {"transition": "(0/-1)", "caution": "Some of these results are doubtful; see the notes after them.", "from_the_vacuum_eV": {"HSE06": -4.87, "screened hybrid": -4.86, "r²SCAN+rVV10": -4.81, "rev-vdW-DF2": -4.46, "r²SCAN+rVV10 with spin–orbit coupling": -4.79}, "above_the_valence_band_eV": {"HSE06": 1.26, "screened hybrid": 1.58, "r²SCAN+rVV10": 1.14, "rev-vdW-DF2": 1.4, "r²SCAN+rVV10 with spin–orbit coupling": 0.96}, "below_the_conduction_band_eV": {"HSE06": 0.71, "screened hybrid": 0.9, "r²SCAN+rVV10": 0.43, "rev-vdW-DF2": -0.1, "r²SCAN+rVV10 with spin–orbit coupling": 0.43}, "notes_on_the_results": {"caution": ["At the charge 0, r²SCAN+rVV10 has another shape or spin than HSE06, and rev-vdW-DF2 starts from that."]}}, {"transition": "(-1/-2)", "from_the_vacuum_eV": {"HSE06": -3.85, "screened hybrid": -3.63, "r²SCAN+rVV10": -3.67, "rev-vdW-DF2": -4.01, "r²SCAN+rVV10 with spin–orbit coupling": -3.64}, "above_the_valence_band_eV": {"HSE06": 2.29, "screened hybrid": 2.81, "r²SCAN+rVV10": 2.28, "rev-vdW-DF2": 1.86, "r²SCAN+rVV10 with spin–orbit coupling": 2.11}, "below_the_conduction_band_eV": {"HSE06": -0.31, "screened hybrid": -0.33, "r²SCAN+rVV10": -0.71, "rev-vdW-DF2": -0.55, "r²SCAN+rVV10 with spin–orbit coupling": -0.72}}], "agreement_of_the_methods": "HSE06, r²SCAN+rVV10 and rev-vdW-DF2 agree on the sign of the formation energy from the elements, and span 0.23 eV, or 9% of the largest. HSE06, screened hybrid, r²SCAN+rVV10 and rev-vdW-DF2 agree on its charge at mid-gap. From the vacuum, the 4 functionals' (+2/+1) levels span 0.16 eV, or 8% of HSE06's gap. From the vacuum, the 4 functionals' (+1/0) levels span 0.27 eV, or 14% of HSE06's gap. From the vacuum, the 4 functionals' (0/-1) levels span 0.41 eV, or 21% of HSE06's gap. From the vacuum, the 4 functionals' (-1/-2) levels span 0.38 eV, or 19% of HSE06's gap.", "states": [{"charge": 2, "method": "HSE06", "net_spin_μB": 4, "structure": "One Fe lies 0.18 Å along the normal and 0.35 Å sideways from a site of Pt, with 5 Se at 2.44 (×3) and 2.48 (×2) Å. A site of Se is empty, and around it Pt–Pt is 3.69 Å, against 3.69 Å in the perfect sheet. The two sites are 2.50 Å apart.", "largest_moments_μB": ["Fe 3.58", "Se 0.25"], "Bader_charges_e": ["Fe +1.05"], "one_electron_levels_in_the_gap_eV": {"HSE06": ["0.78: up, empty, 76% on Se, 12% on Pt, 11% on Fe", "0.83: up, empty, 63% on Se, 36% on Pt", "1.46: up, empty, 59% on Se, 39% on Pt", "0.74: down, empty, 63% on Se, 34% on Pt", "1.37: down, empty, 57% on Se, 39% on Pt", "1.71: down, empty, 42% on Se, 37% on Fe, 21% on Pt", "1.74: down, empty, 50% on Fe, 33% on Se, 17% on Pt", "1.84 (×2): down, empty, 41% on Fe, 38% on Se, 22% on Pt"], "r²SCAN+rVV10 with spin–orbit coupling": ["0.21: empty", "0.30: empty", "0.50: empty", "0.67: empty", "0.75: empty", "0.83: empty", "0.89 (×2): empty", "1.16: empty"]}, "charge_correction_eV": 2.86, "nearest_atoms": ["Fe 0.00 -1.24 -0.22", "Se 1.77 0.15 -1.26", "Se -1.77 0.15 -1.26", "Se 0.00 -3.24 -1.59", "Se 1.79 -1.96 1.27", "Se -1.79 -1.96 1.27", "Pt -1.85 2.30 -0.04", "Pt 1.85 2.30 -0.04", "Se 0.00 3.36 -1.30", "Pt 1.83 -4.09 -0.08", "Pt -1.83 -4.09 -0.08", "Se 3.64 1.24 1.30", "Se -3.64 1.24 1.30", "Se -1.83 4.38 1.28", "Se 1.83 4.38 1.28", "Pt 3.68 -0.90 0.00", "Pt -3.68 -0.90 0.00"]}, {"charge": 1, "method": "HSE06", "net_spin_μB": 5, "structure": "One Fe lies 0.15 Å along the normal and 0.37 Å sideways from a site of Pt, with 5 Se at 2.41, 2.52 (×2) and 2.58 (×2) Å. A site of Se is empty, and around it Pt–Pt is 3.74 Å, against 3.69 Å in the perfect sheet. The two sites are 2.50 Å apart.", "largest_moments_μB": ["Fe 3.87", "Se 0.19", "Se 0.17", "Se 0.17", "Se 0.11", "Se 0.11"], "Bader_charges_e": ["Fe +1.15"], "one_electron_levels_in_the_gap_eV": {"HSE06": ["0.24: up, filled, 81% on Se, 11% on Pt, 8% on Fe", "0.91: up, empty, 61% on Se, 37% on Pt", "1.51: up, empty, 58% on Se, 41% on Pt", "0.86: down, empty, 61% on Se, 35% on Pt", "1.48: down, empty, 56% on Se, 41% on Pt", "1.93: down, empty, 47% on Se, 27% on Pt, 25% on Fe"], "r²SCAN+rVV10 with spin–orbit coupling": ["0.16: filled", "0.56: empty", "0.62: empty", "0.72: empty", "0.76: empty", "0.89: empty", "0.92: empty", "1.14: empty", "1.18: empty"]}, "charge_correction_eV": 0.7, "nearest_atoms": ["Fe 0.00 -1.25 -0.17", "Se 0.00 -3.23 -1.55", "Se 1.83 0.20 -1.28", "Se -1.83 0.20 -1.27", "Se 1.87 -1.99 1.34", "Se -1.87 -1.99 1.34", "Pt -1.87 2.33 -0.04", "Pt 1.87 2.33 -0.05", "Se 0.00 3.38 -1.30", "Pt 1.84 -4.09 -0.06", "Pt -1.84 -4.09 -0.06", "Se 3.64 1.25 1.29", "Se -3.65 1.25 1.29", "Se 1.83 4.41 1.30", "Se -1.83 4.41 1.30", "Pt 3.67 -0.89 0.00", "Pt -3.68 -0.89 0.01"], "next_states_found": [{"higher_by_eV": {"HSE06": 0.09}, "net_spin_μB": 3, "structure": "One Fe lies 0.18 Å along the normal and 0.29 Å sideways from a site of Pt, with 5 Se at 2.45 (×4) and 2.47 Å. A site of Se is empty, and around it Pt–Pt is 3.61 Å, against 3.69 Å in the perfect sheet. The two sites are 2.50 Å apart."}]}, {"charge": 0, "method": "HSE06", "net_spin_μB": 4, "structure": "One Fe lies 0.17 Å along the normal and 0.28 Å sideways from a site of Pt, with 5 Se at 2.44, 2.54 (×2) and 2.56 (×2) Å. A site of Se is empty, and around it Pt–Pt is 3.65 Å, against 3.69 Å in the perfect sheet. The two sites are 2.50 Å apart.", "largest_moments_μB": ["Fe 3.88", "Se 0.19", "Se -0.17", "Se -0.16", "Pt -0.16", "Pt -0.15", "Se 0.15"], "Bader_charges_e": ["Fe +1.16"], "one_electron_levels_in_the_gap_eV": {"HSE06": ["0.33: up, filled, 80% on Se, 11% on Pt, 9% on Fe", "1.25: up, empty, 58% on Se, 40% on Pt", "1.84: up, empty, 57% on Se, 42% on Pt", "0.48: down, filled, 64% on Se, 32% on Pt", "1.32: down, empty, 57% on Se, 42% on Pt", "1.97: down, empty, 50% on Se, 30% on Pt, 20% on Fe"], "r²SCAN+rVV10 with spin–orbit coupling": ["0.15: filled", "0.24: filled", "0.32: filled", "0.73: empty", "0.94: empty", "1.08: empty", "1.17: empty", "1.24: empty", "1.34: empty"]}, "nearest_atoms": ["Fe 0.00 -1.21 -0.21", "Se 0.00 -3.25 -1.53", "Pt -1.83 2.28 -0.06", "Pt 1.83 2.29 -0.06", "Se -1.84 0.17 -1.33", "Se 1.84 0.17 -1.33", "Se 1.86 -2.02 1.32", "Se -1.86 -2.02 1.32", "Se 0.00 3.34 -1.33", "Pt 1.83 -4.13 -0.05", "Pt -1.84 -4.13 -0.06", "Se -3.62 1.21 1.28", "Se 3.62 1.21 1.28", "Se -1.82 4.37 1.28", "Se 1.82 4.37 1.29", "Pt 3.66 -0.92 -0.02", "Pt -3.66 -0.92 -0.02"], "next_states_found": [{"higher_by_eV": {"HSE06": 0.05}, "net_spin_μB": 2, "structure": "One Fe lies 0.14 Å along the normal and 0.19 Å sideways from a site of Pt, with 5 Se at 2.46 (×4) and 2.51 Å. A site of Se is empty, and around it Pt–Pt is 3.62 Å, against 3.69 Å in the perfect sheet. The two sites are 2.50 Å apart. Its moments are opposed (a broken-symmetry state), so this isn't a true gap between multiplets."}, {"higher_by_eV": {"HSE06": 0.06}, "net_spin_μB": 6, "structure": "One Fe lies 0.19 Å along the normal and 0.34 Å sideways from a site of Pt, with 5 Se at 2.43, 2.53 (×2) and 2.56 (×2) Å. A site of Se is empty, and around it Pt–Pt is 3.66 Å, against 3.69 Å in the perfect sheet. The two sites are 2.50 Å apart."}]}, {"charge": -1, "method": "HSE06", "net_spin_μB": 5, "structure": "One Fe lies 0.20 Å along the normal and 0.28 Å sideways from a site of Pt, with 5 Se at 2.45 and 2.54 (×4) Å. A site of Se is empty, and around it Pt–Pt is 3.65 Å, against 3.69 Å in the perfect sheet. The two sites are 2.50 Å apart.", "largest_moments_μB": ["Fe 3.91", "Pt 0.36", "Se 0.35", "Se -0.32", "Pt -0.31", "Se 0.19", "Se 0.15"], "Bader_charges_e": ["Fe +1.18"], "one_electron_levels_in_the_gap_eV": {"HSE06": ["0.40: up, filled, 79% on Se, 13% on Pt, 8% on Fe", "0.57: up, filled, 66% on Se, 32% on Pt", "1.86: up, empty, 56% on Se, 43% on Pt", "0.55: down, filled, 64% on Se, 33% on Pt", "1.80: down, empty, 53% on Se, 38% on Pt, 9% on Fe"], "r²SCAN+rVV10 with spin–orbit coupling": ["0.03: filled", "0.49 (×2): filled", "0.60: filled", "1.19: empty", "1.26 (×2): empty", "1.33 (×2): empty"]}, "charge_correction_eV": 0.76, "nearest_atoms": ["Fe 0.00 -1.20 -0.23", "Se -0.01 -3.28 -1.53", "Pt 1.82 2.28 -0.05", "Se -1.84 0.16 -1.33", "Pt -1.83 2.27 -0.06", "Se 1.86 -2.01 1.32", "Se -1.86 -2.01 1.31", "Se 1.84 0.17 -1.34", "Se 0.00 3.32 -1.31", "Pt 1.83 -4.13 -0.05", "Pt -1.84 -4.13 -0.05", "Se 3.64 1.21 1.26", "Se -3.64 1.20 1.27", "Se -1.83 4.37 1.27", "Se 1.83 4.37 1.26", "Pt 3.66 -0.93 -0.02", "Pt -3.67 -0.93 -0.02"], "next_states_found": [{"higher_by_eV": {"HSE06": 0.02}, "net_spin_μB": 3, "structure": "One Fe lies 0.14 Å along the normal and 0.20 Å sideways from a site of Pt, with 5 Se at 2.45 (×3), 2.47 and 2.52 Å. A site of Se is empty, and around it Pt–Pt is 3.64 Å, against 3.69 Å in the perfect sheet. The two sites are 2.50 Å apart. Its moments are opposed (a broken-symmetry state), so this isn't a true gap between multiplets."}, {"higher_by_eV": {"HSE06": 0.08}, "net_spin_μB": 1, "structure": "One Fe lies 0.13 Å along the normal and 0.18 Å sideways from a site of Pt, with 5 Se at 2.46 (×4) and 2.51 Å. A site of Se is empty, and around it Pt–Pt is 3.68 Å, against 3.69 Å in the perfect sheet. The two sites are 2.50 Å apart. Its moments are opposed (a broken-symmetry state), so this isn't a true gap between multiplets."}]}, {"charge": -2, "method": "HSE06", "net_spin_μB": 4, "structure": "One Fe lies 0.14 Å along the normal and 0.10 Å sideways from a site of Pt, with 5 Se at 2.54, 2.56, 2.58, 2.60 and 2.63 Å. A site of Se is empty, and around it Pt–Pt is 3.69 Å, against 3.69 Å in the perfect sheet. The two sites are 2.50 Å apart.", "largest_moments_μB": ["Fe 3.58", "Pt 0.36", "Se 0.34", "Pt -0.33", "Se -0.32", "Se 0.07", "Se 0.06"], "Bader_charges_e": ["Fe +1.01"], "one_electron_levels_in_the_gap_eV": {"HSE06": ["0.20: up, filled, 78% on Se, 18% on Pt", "0.28: up, filled, 78% on Se, 15% on Pt, 7% on Fe", "0.68: up, filled, 67% on Se, 29% on Pt, 5% on Fe", "0.83: up, filled, 76% on Se, 12% on Fe, 12% on Pt", "0.00: down, filled, 83% on Se, 15% on Pt", "0.13: down, filled, 75% on Se, 14% on Pt, 11% on Fe", "0.47: down, filled, 45% on Fe, 43% on Se, 11% on Pt", "0.61: down, filled, 65% on Se, 33% on Pt", "1.90: down, empty, 56% on Se, 43% on Pt"], "r²SCAN+rVV10 with spin–orbit coupling": ["0.04: filled", "0.18: filled", "0.58: filled", "0.62: filled", "0.82: filled", "0.93: filled", "1.30: empty", "1.34: empty"]}, "charge_correction_eV": 3.04, "nearest_atoms": ["Fe -0.02 -1.11 -0.18", "Se -1.89 0.11 -1.38", "Pt 1.86 2.19 -0.08", "Se 1.91 -2.12 1.31", "Pt -1.83 2.19 -0.08", "Se 0.03 -3.34 -1.42", "Se -1.89 -2.11 1.33", "Se 1.91 0.10 -1.38", "Se 0.02 3.22 -1.32", "Pt -1.82 -4.22 -0.01", "Se 3.66 1.12 1.24", "Pt -3.66 -1.01 -0.03", "Se -3.63 1.12 1.25", "Pt 1.87 -4.24 -0.01", "Se -1.81 4.28 1.26", "Se 1.85 4.28 1.25", "Pt 3.69 -1.02 -0.04"], "next_states_found": [{"higher_by_eV": {"HSE06": 0.18}, "net_spin_μB": 4, "structure": "One Fe lies 0.19 Å along the normal and 0.23 Å sideways from a site of Pt, with 5 Se at 2.46, 2.51, 2.54 and 2.56 (×2) Å. A site of Se is empty, and around it Pt–Pt is 3.61 Å, against 3.69 Å in the perfect sheet. The two sites are 2.50 Å apart. Of the host's atoms, these have drawn apart: Pt–Se from 2.50 to 3.11 Å. Its moments are opposed (a broken-symmetry state), so this isn't a true gap between multiplets."}]}], "lowest_neutral_shapes_of_the_search": [{"method": "r²SCAN+rVV10, roughly, in the small cell", "above_the_lowest_eV": 0.0, "net_spin_μB": 4, "structure": "One Fe lies 0.18 Å along the normal and 0.32 Å sideways from a site of Pt, with 5 Se at 2.44 (×2), 2.46 (×2) and 2.47 Å. A site of Se is empty, and around it Pt–Pt is 3.60 Å, against 3.68 Å in the perfect sheet. The two sites are 2.50 Å apart."}, {"method": "r²SCAN+rVV10, roughly, in the small cell", "above_the_lowest_eV": 1.16, "net_spin_μB": 0, "structure": "One Fe lies on a site of Pt, with 5 Se at 2.38 Å. A site of Se is empty, and around it Pt–Pt is 3.61 Å, against 3.68 Å in the perfect sheet. The two sites are 2.50 Å apart."}], "run_times": ["r²SCAN+rVV10 single point in our DFT code (36 atoms): 16 s on 4 vCPUs (AMD EPYC).", "r²SCAN+rVV10 rough relaxations of the search, up to eight in turn, in our DFT code, 19 runs (35 atoms): 44 to 1,957 s each on 4 vCPUs (AMD EPYC 9755).", "relaxations with a learned potential, and not DFT (35 atoms): 2 s on one shared H100.", "r²SCAN+rVV10 single point in our DFT code, 7 runs (74 to 75 atoms): 33 to 208 s each on 16 vCPUs (AMD EPYC, AMD EPYC 9755, Intel Xeon 6975P-C).", "r²SCAN+rVV10 relaxation in our DFT code, 13 runs (74 atoms): 168 to 366 s each on 16 vCPUs (AMD EPYC 9755, Intel Xeon 6975P-C).", "HSE06 single point in our DFT code (75 atoms): 15 s on one H200.", "HSE06 relaxation in our DFT code, 18 runs (74 atoms): 15 to 46 s each on one H100.", "HSE06 search for a lower electronic state in our DFT code, 5 runs (74 atoms): 31 to 85 s each on one H100.", "r²SCAN+rVV10 search for a lower electronic state in our DFT code, 6 runs (74 atoms): 377 to 635 s each on 16 vCPUs (AMD EPYC 9755, Intel Xeon 6975P-C).", "screened hybrid single point in our DFT code (75 atoms): 23 s on one H200.", "screened hybrid single point with a search for a lower electronic state in our DFT code, 5 runs (74 atoms): 80 to 178 s each on one H100.", "rev-vdW-DF2 single point in our DFT code (75 atoms): 21 s on 16 vCPUs (AMD EPYC).", "rev-vdW-DF2 relaxation with a search for a lower electronic state in our DFT code, 5 runs (74 atoms): 200 to 487 s each on 16 vCPUs (AMD EPYC 9755, Intel Xeon 6975P-C, Intel Xeon Platinum 8259CL).", "r²SCAN+rVV10 spin–orbit single point in our DFT code (75 atoms): 12 s on one H100.", "r²SCAN+rVV10 spin–orbit single point with a search for a lower electronic state in our DFT code, 5 runs (74 atoms): 29 to 88 s each on one H100."]}